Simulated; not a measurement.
{"formula": "MgBeSe2", "space_group": "I-42d", "property": "quasiparticle band gap", "method": {"name": "G₀W₀ from r²SCAN, without phonons or spin–orbit coupling, but for the values that name the coupling", "program": "dft", "known_error": "In our tests on 44 semiconductors without heavy atoms, none an oxide, G₀W₀ from r²SCAN missed the measured band gap by 0.15 eV on average, and was more often too wide."}, "notes": ["For the gap with spin–orbit coupling, each band edge is moved as the coupling moves it in r²SCAN.", "Excitons absorb light below this gap: by some tens of meV in a covalent semiconductor, by up to several tenths of an eV in an oxide, and by 1 to 4 eV where molecular ions or separate groups, such as NO₂⁻ or VO₄³⁻, hold them.", "The DFT code gives the quasiparticle levels, and our own scripts extrapolate them in plane waves and k-points and interpolate them onto a denser mesh of k-points."], "values": {"band_gap_eV": 4.54, "gap_type": "direct", "valence_top_at": "Γ", "conduction_bottom_at": "Γ", "least_direct_gap_eV": 4.54, "numerical_error_eV": 0.08, "quasiparticle_weight_at_valence_top": 0.8, "quasiparticle_weight_at_conduction_bottom": 0.83, "gap_between_the_same_states_in_r²SCAN_eV": 3.26, "gap_between_the_same_states_with_bare_exchange_eV": 9.2, "band_gap_with_spin_orbit_eV": 4.43, "least_direct_gap_with_spin_orbit_eV": 4.43}, "structure": {"cell": {"a": 5.644, "c": 10.715}, "sites": [["Mg", "4a", 0, 0, 0], ["Be", "4b", 0, 0, 0.5], ["Se", "8d", 0.2962, 0.25, 0.125]], "relaxed_in": "r²SCAN", "starting_structure": "a calculated one from the Alexandria database"}, "ground_state": {"method": "r²SCAN", "program": "dft", "energy_above_hull_meV_per_atom": 44, "band_gap_eV": 3.26, "magnetic_order": "none"}, "notes_on_the_results": {"notes": ["On 32 k-points, with the screening and the empty bands cut off at 100 eV, G₀W₀'s gap is an unconverged 4.11 eV. Extrapolating the mesh, from 16 and 32 points, changes that by +0.06 eV. Extrapolating the basis, by runs with harder PAW files and cutoffs of up to 260 eV on a coarser mesh, and by a remainder that is fitted to higher cutoffs in small cells, changes it by +0.37 eV. The numerical error is about ±0.08 eV, mostly from the basis."]}, "run_times": {"this_property": ["G₀W₀@r²SCAN quasiparticle energies with their ground state, 6 runs (8 atoms): from 7 s (4 k-points, 432 bands, 100 eV screening cutoff) to 44 s (4 k-points, 1,671 bands, 260 eV screening cutoff) on 4 vCPUs, summing to 2.2 min.", "r²SCAN single point with band energies (8 atoms, 75 k-points, bands at 5 k-points): 10 s on 4 vCPUs (Intel Xeon Platinum 8375C).", "r²SCAN+SOC single point with band energies (8 atoms, 75 k-points, with a search for the band edges over many further k-points): 47 s on 4 vCPUs (Intel Xeon Platinum 8488C).", "Together these used 13 vCPU-minutes."]}}